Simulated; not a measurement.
{"formula": "CdMoTeO6", "space_group": "P-42_1m", "property": "the gap and the moments in a hybrid functional", "method": {"name": "a hybrid functional, starting from the crystal as relaxed in r²SCAN+rVV10", "program": "dft", "settings": {"hybrid": "PBE0"}, "run_in": "PBE0", "as_run": ["The DFT code calculated the crystal as relaxed in r²SCAN+rVV10, with no atom moved, in PBE0, which has 25% exact exchange at every range, with the rest of exchange and correlation from PBE."], "in_general": "Bands and any moments are made self-consistent in the hybrid from the ground state's magnetic order, with atoms held and without spin–orbit coupling. The less a crystal screens, the more exact exchange it needs. In our tests against 125 nonmagnetic solids' measured gaps, HSE06 was mostly nearer where PBE0 gave under 5 eV, which averaged 0.5 too wide. PBE0 was nearer above. Beyond 6.5 eV both fell short. The DFT code gives the levels and the moments, and our own scripts find the band edges among them."}, "notes": ["The DFT code calculated the crystal as relaxed in r²SCAN+rVV10, with no atom moved, in PBE0, which has 25% exact exchange at every range, with the rest of exchange and correlation from PBE."], "values": {"band_gap_by_PBE0_in_eV": 5.06}, "structure": {"cell": {"a": 5.261, "c": 8.991}, "sites": [["Cd", "2a", 0, 0, 0], ["Mo", "2c", 0, 0.5, 0.3155], ["Te", "2c", 0, 0.5, 0.7383], ["O", "4e", 0.1821, 0.6821, 0.4321], ["O", "4e", 0.2823, 0.7823, 0.7869], ["O", "4e", 0.306, 0.806, 0.1258]], "relaxed_in": "r²SCAN+rVV10", "starting_structure": "a measured one from the Crystallography Open Database"}, "notes_on_the_results": {"notes": ["Band gap (PBE0): 5.06 eV, indirect, from A to a point near k = (0.46, 0, 0.5). The least direct gap is 5.14 eV, at a point near k = (0.46, 0, 0.5). r²SCAN+rVV10's own gap is 3.46 eV, from a point near k = (0.21, 0, 0.5) to a point near k = (0.46, 0, 0.5), and its least direct gap is 3.54 eV. Here k is in the reciprocal axes of the conventional cell."]}, "run_times": {"this_calculation": ["PBE0 single point with band energies (18 atoms, 32 k-points, bands at 3 k-points): 55 s on 16 vCPUs (Intel Xeon)."]}}